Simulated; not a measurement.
{"formula": "SrInSi", "space_group": "P6_3/mmc", "property": "optical response and colour of a metal", "method": {"name": "r²SCAN", "program": "dft", "known_error": "In our tests on 21 metals, its reflectance near 633 nm missed the measured one by 4 percentage points in the median, but by 19 to 28 in copper, TiN and AuAl₂, and in an earlier test by 38 in VN."}, "notes": ["The spectrum is that of independent particles, without local fields or spin–orbit coupling. The free electrons' damping isn't calculated, but taken as 0.1 eV. The transitions between bands are smeared by 0.1 eV, and their lifetimes, which would smooth peaks and dips, are left out.", "The lowest plasmon is taken as the first energy at which ε₁ rises through zero with an ε₂ under 2, or under 5 if that zero is sharp. The strongest peak of energy loss can lie far higher. Over 8 eV ε₁ often grazes zero, so the plasmon can be many eV wide, and another zero could have counted. Its energy hasn't been tested against measurement."], "values": {"unscreened_plasma_energy_of_free_electrons_eV": 2.47, "least_unscreened_plasma_energy_over_polarisations_eV": 2.0, "polarisation_of_plasmon_and_onset": "along c", "lowest_plasmon_eV": 12.04, "interband_onset_eV": null, "reflectance_percent": {"450 nm": 43, "550 nm": 43, "633 nm": 45, "650 nm": 46}, "permittivity_at_633_nm": {"ε1": 11, "ε2": 13}, "dip_in_reflectance": {"wavelength_nm": 460, "reflectance_percent": 43}, "interband_ε2": {"0.5 eV": 4.5, "0.75 eV": 22, "1 eV": 13, "1.25 eV": 12, "1.5 eV": 9.9, "2 eV": 13, "3 eV": 15, "5 eV": 5.4}, "colour_CIELAB": {"L*": 72, "a*": 0, "b*": 0, "C*": 0}, "sunlight_absorbed_by_an_opaque_piece_percent": 53, "daylight_through_a_10_nm_film_percent": 35, "width_of_hyperbolic_range_eV": 0.0, "absorption_of_a_small_sphere_in_water_um2_per_um3": {"400 to 700 nm": 13, "700 to 1350 nm": 5.7}, "mean_interband_ε2_from_800_to_2500_nm": 13}, "structure": {"cell": {"a": 4.455, "c": 19.257}, "sites": [["Sr", "2a", 0, 0, 0], ["Sr", "2b", 0, 0, 0.25], ["In", "4f", "1/3", "2/3", 0.1416], ["Si", "4f", "1/3", "2/3", 0.6075]], "relaxed_in": "r²SCAN", "starting_structure": "a calculated one from the Alexandria database"}, "ground_state": {"method": "r²SCAN", "program": "dft", "energy_above_hull_meV_per_atom": 76, "magnetic_order": "none"}, "notes_on_the_results": {"notes": ["A reflectance is a flat surface's at normal incidence, and the colour is that of its mirror reflection in daylight. They and ε are means over polarisations. The film is free-standing, and the sunlight is AM1.5G. The sphere is far smaller than the wavelength, and a value for a range is a mean over photon energy. The dip is the lowest clear local minimum from 390 to 750 nm, and its place is only rough.", "The crystal is so anisotropic that the film is calculated from the whole tensor of ε, and not from its mean. The film's value is the daylight that passes through flat grains which are much wider than the wavelength, averaged over all their orientations, for unpolarised light that falls face on. A single crystal 10 nm thick would pass 17 to 41%, depending on its orientation. A film whose grains are far smaller than its thickness would pass 27%, by Bruggeman's effective medium. We haven't tested either model of the grains against a measured film, and grains of a size between them can give a value outside both.", "The free electrons' plasma energy is 2.47 eV (2.0 across c and 3.2 along c). The plasmon is given for light polarised along c, where the crystal conducts best. That polarisation's ε₁ first rises through zero at 0.46 eV, but with an ε₂ of 14 that is too damped to count as a plasmon. The lowest zero that is sharp, or has little loss, is the plasmon at 12.04 eV.", "Up to 8 eV, the mean ε₂ of the transitions between bands has local peaks of 22 at 0.8 eV and 22 at 2.4 eV. For light polarised along c, the ε₂ of the transitions between bands is already over 1 at 0.3 eV, the lowest energy that is looked at, so no onset is given. A clear window, in which it stays under 1 just above the plasmon, is looked for only where the plasmon lies under 5 eV.", "At 633 nm, by axis, ε is 18 + 16i across c and −2.0 + 5.9i along c. Depending on the polarisation, it reflects 47% across c and 42% along c, a contrast of 4 points by the unrounded values.", "Between 0.5 and 5 eV, a small sphere of it in water absorbs with its most prominent peak at 2.07 eV, where its cross-section for each volume is 15 μm² per μm³ and ε is −1.1 + 4.8i for the polarisation that absorbs most. By 5 eV that cross-section has risen further, to 81. The sphere's plasmon needs ε₁ near −3.5 and a small ε₂.", "From 2.85 eV to 4.43 eV, ε₁ is negative for one polarisation and positive for another, and that is the widest of several such stretches. But to count as hyperbolic it has to be larger in size than ε₂ in both, and no such range is 0.05 eV wide. Within that stretch it comes nearest at 3.67 eV, where ε is −6.3 + 15i across c and 4.4 + 10i along c."]}, "run_times": {"this_property": ["r²SCAN single point with independent-particle optics (12 atoms, 300 k-points, 166 bands, k·p interpolation between the k-points): 2.8 min on 4 vCPUs (Intel Xeon)."]}}